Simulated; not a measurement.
{"formula": "HfAl4C4", "space_group": "P-3m1", "property": "vacancy", "of": {"defect": "Al vacancy", "site": ["Al", "2d", "1/3", "2/3", 0.5454], "charge": 0}, "method": {"name": "r²SCAN supercell, relaxed in a fixed cell", "program": "dft", "known_error": "In 25 pure metals the vacancy's energy was 0.3 eV from the measured one on average and up to 1.1 eV off; no alloy or metallic compound was checked, and of magnetic compounds only two oxides, whose O vacancies were 0.3 and 0.9 eV too high."}, "notes": ["It is in a supercell of 126 atoms that repeats every 8.8 Å.", "Its cell was run without spin, so no moment was looked for.", "In the compound the chemical potential of Al is at most its element's, and wherever it is lower, the vacancy costs less by as much.", "An element's sites are numbered in the order in which the structure lists them.", "The values leave out spin–orbit coupling."], "structure": {"cell": {"a": 3.326, "c": 21.924}, "sites": [["Hf", "2d", "1/3", "2/3", 0.0608], ["Al", "2c", 0, 0, 0.165], ["Al", "2c", 0, 0, 0.3514], ["Al", "2d", "1/3", "2/3", 0.5454], ["Al", "2d", "1/3", "2/3", 0.7322], ["C", "1a", 0, 0, 0], ["C", "1b", 0, 0, 0.5], ["C", "2c", 0, 0, 0.2531], ["C", "2d", "1/3", "2/3", 0.6328], ["C", "2d", "1/3", "2/3", 0.8768]], "relaxed_in": "r²SCAN", "starting_structure": "a calculated one from the Materials Cloud three-dimensional crystals database, as copied in the data set Massive Atomic Diversity"}, "values": {"formation_energy_with_its_atom_put_in_its_element_eV": 4.76, "the_same_with_no_atom_moved_eV": 6.42, "element_as": "fcc Al (space group Fm-3m)", "change_of_net_moment_muB": null}, "ground_state": {"method": "r²SCAN", "program": "dft", "energy_above_hull_meV_per_atom": 12, "magnetic_order": "none"}, "notes_on_the_results": {"notes": ["Of the sites that DFT relaxed, the cheapest is Al3.", "Relaxing moves the nearest atoms: 4 C by 0.16 Å outwards on average.", "A learned potential (PET-OMat) gave DFT its first guess, and found no other low minimum by pushing the atoms around this vacancy. Further sites were relaxed only with that potential, which puts Al1, Al4 and Al2 higher, though it can misrank them."]}, "run_times": {"this_property": ["Choice of a supercell: 2 s on 16 vCPUs (AMD EPYC).", "The learned potential PET-OMat, relaxations of a supercell with a vacancy (125 atoms, 4 defect positions): 43 s on 16 vCPUs (AMD EPYC).", "r²SCAN relaxation in a fixed cell, 2 runs (12 k-points, 5 steps): 82 s (126 atoms) and 93 s (125 atoms) on 16 vCPUs (AMD EPYC).", "r²SCAN single point, 3 runs: from 49 s (18 atoms, 784 k-points) to 8.0 min (125 atoms, 112 k-points) on 16 vCPUs (AMD EPYC), summing to 9.8 min.", "r²SCAN single point (18 atoms, 84 k-points): 21 s on 4 vCPUs (AMD EPYC).", "Together these used 3.6 vCPU-hours.", "Its runs, timed or not, include those on the perfect crystal, but not any shared ones behind its element's energy."]}}